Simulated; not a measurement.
{"formula": "Fe3Co2", "space_group": "P4/mmm", "property": "magnetic ground state among collinear orders", "method": {"name": "r²SCAN", "program": "dft", "known_error": "On metals of V to Ni other than oxides and halides in our tests, it told rightly whether a magnet has a net moment or is an antiferromagnet in 82 of 96, made strong magnets' net moments 14% too large on average, and gave moments to 13 of 22 that have no magnetic order. Its competing phases and elements may have used any of our builds. Put on one zero, their energies agreed within 0.13 meV per atom in nine of ten, but about one magnetic run in fifty ended in another state."}, "notes": ["The moments are spins alone, and a site's is that within a sphere whose radius is about 0.4 of its atom's shortest bond.", "A label such as Fe1 counts that element's sites, in the structure's order.", "Moments that are too large can reverse the polarisation's sign, as they do in iron.", "r²SCAN puts the magnetic metals Cr, Fe and Co too low in energy beside many of their compounds, so one that has been made can seem unstable, most of all where that element is among its competing phases.", "In our tests r²SCAN made most magnetic metals' net moments too large, a few by over half. A weak moment can be several times too large, and even a large one may not be real."], "caution": "Some of these results are doubtful; see the notes after them.", "structure": {"cell": {"a": 2.836, "c": 14.26}, "sites": [["Fe", "1a", 0, 0, 0], ["Fe", "1d", 0.5, 0.5, 0.5], ["Fe", "2g", 0, 0, 0.1996], ["Fe", "2g", 0, 0, 0.398], ["Co", "2h", 0.5, 0.5, 0.0994], ["Co", "2h", 0.5, 0.5, 0.2979]], "relaxed_in": "r²SCAN", "starting_structure": "a guess, made by putting other elements into another crystal's structure, and relaxing or resizing it with learned potentials"}, "values": {"magnetic_order": "ferromagnetic", "kind_of_order_is_decided_in_this_method": true, "net_moment_μB_per_formula_unit": 12.13, "magnetisation_T": 2.47, "site_moments_μB": {"Fe1": 3.08, "Fe2": 2.75, "Fe3": 3.06, "Fe4": 2.93, "Co1": 1.94, "Co2": 1.93}, "spin_polarisation_at_fermi_level_percent": -21, "list_of_orders": [{"order": "parallel spins", "energy_meV_per_magnetic_atom": 0}, {"order": "spins opposed in none of the Co2–Fe3 pairs at 2.45 Å, none of the Co1–Fe1 pairs at 2.46 Å, none of the Co2–Fe4 pairs at 2.46 Å, none of the Co1–Fe3 pairs at 2.46 Å and all of the Fe2–Fe4 pairs at 2.48 Å", "energy_meV_per_magnetic_atom": 164}, {"order": "spins opposed in none of the Co2–Fe3 pairs at 2.45 Å, all of the Co1–Fe1 pairs at 2.46 Å, none of the Co2–Fe4 pairs at 2.46 Å, none of the Co1–Fe3 pairs at 2.46 Å and none of the Fe2–Fe4 pairs at 2.48 Å", "energy_meV_per_magnetic_atom": 170}, {"order": "spins opposed in all of the Co2–Fe3 pairs at 2.45 Å, none of the Co1–Fe1 pairs at 2.46 Å, none of the Co2–Fe4 pairs at 2.46 Å, none of the Co1–Fe3 pairs at 2.46 Å and none of the Fe2–Fe4 pairs at 2.48 Å", "energy_meV_per_magnetic_atom": 190}]}, "measured": ["Measured on Co0.4Fe0.6 (alloy): saturation magnetisation 2.43 T (film, electrodeposited with boron reducer, annealed at 200 C).", "Measured on Co0.4Fe0.6 (alloy): saturation magnetisation 2.45 T (film, electrodeposited with boron reducer, as deposited)."], "ground_state": {"method": "r²SCAN", "program": "dft", "energy_above_hull_meV_per_atom": 4}, "notes_on_the_results": {"notes": ["By their coarse meshes of k-points, the list's energies can be several meV off.", "The polarisation is averaged over about 0.1 eV, and is negative since it favours the minority spin.", "The crystal's relaxation moved far from the starting structure.", "This is the lowest state found from 55 collinear starts. The list's distances and energies, per Fe or Co atom, are from rougher runs with fewer k-points, on the structure relaxed from parallel spins. With the two compared states relaxed and with the full k-points, the best other state lies 154 meV per Fe or Co atom higher. The list leaves out further states, from +174 up."]}}